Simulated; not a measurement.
{"formula": "Y2MgZn4", "space_group": "C2/m", "property": "surface energy and work function", "of": {"face": "(1 0 0)", "termination": "half a plane of Mg, with Zn at 0.99 Å beneath it as cut"}, "method": {"name": "r²SCAN on a slab", "program": "dft", "known_error": "In our r²SCAN tests, work functions were 0.2 eV too low on average and up to 0.7 (37 faces of 16 crystals), and five elements' mean surface energies within 21% of measurement; compounds' are untested."}, "notes": ["The surface stress is rough: in our test on one face of a metal, it went from 0.8 to 1.9 N/m with the mesh and the thickness.", "The cut leaves half of one plane on each side, and a face that ends in a whole plane can have very different values.", "The cut breaks 21.0 Y–Zn (3.08 to 3.34 Å), 10.5 Mg–Zn (2.65 to 2.95 Å), 10.5 Y–Mg (3.33 to 3.45 Å) and 3.5 Zn–Zn (2.47 Å) bonds per nm², for the two new faces together.", "The slab is bare and stoichiometric. A learned potential (PET-OMat) chose its cut and starting positions, from which r²SCAN relaxed it. A reconstruction may have been missed, and no other thickness was tried."], "values": {"surface_energy_J_per_m2": 1.21, "work_function_eV": 3.73, "tensile_surface_stress_averaged_over_directions_N_per_m": 1.2, "outer_atoms_move_out_from_slab_middle_A": {"Mg": -0.17}}, "structure": {"cell": {"a": 10.209, "b": 4.464, "c": 6.404, "beta": 107.26}, "sites": [["Y", "4i", 0.35, 0, 0.241], ["Mg", "2a", 0, 0, 0], ["Zn", "4i", 0.1011, 0, 0.4313], ["Zn", "4i", 0.3449, 0, 0.7396]], "relaxed_in": "r²SCAN", "starting_structure": "a calculated one from the Alexandria database", "slab": {"atoms": 42, "thickness_A": 14.6, "surface_cell": {"a": 6.4, "b": 8.93, "gamma": 90.0}}}, "ground_state": {"method": "r²SCAN", "program": "dft", "energy_above_hull_meV_per_atom": 35, "magnetic_order": "none"}, "notes_on_the_results": {"notes": ["Another cut of this face gives 1.21 J/m², as the mean of its two sides."]}, "run_times": {"this_property": ["The learned potential PET-OMat, first guess at the structure, which DFT may not use (7 atoms): 7 s on 4 vCPUs (AMD EPYC).", "The learned potential PET-OMat, screening and relaxations of candidate slabs, 3 runs (at most 112 atoms): from 21 s (1 face) to 2.0 min (15 faces) on 16 vCPUs, summing to 2.8 min.", "r²SCAN relaxation in a fixed cell, 5 runs (cell with vacuum): from 36 s (21 atoms, 81 k-points, 4 steps) to 1.9 min (42 atoms, 30 k-points, 5 steps) on 16 vCPUs (Intel Xeon), summing to 6.0 min.", "r²SCAN single point, 10 runs: from 13 s (7 atoms, 1,620 k-points) to 1.9 min (42 atoms, 63 k-points, cell with vacuum) on 16 vCPUs, summing to 8.7 min.", "Together these used 4.7 vCPU-hours.", "These runs were for 5 cuts of its faces together."]}}